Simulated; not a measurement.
{"formula": "CuAlSnSe4", "space_group": "Imma", "property": "relaxed structure and formation energy", "method": {"name": "r²SCAN", "program": "dft", "known_error": "On compounds other than oxides and halides in our tests, it missed measured formation enthalpies by 0.06 eV per atom and volumes by 1.6% on average. Its competing phases and elements may have used any of our builds. Put on one zero, their energies agreed within 0.13 meV per atom in nine of ten, but about one magnetic run in fifty ended in another state."}, "notes": ["A learned potential took the relaxation's first steps, and DFT finished it. No distortion of lower symmetry was looked for, except any that an order of spins or orbitals brings, so the crystal may be unstable against one.", "The values with spin–orbit coupling rest on a further run, with no atom moved. All the others leave it out.", "The hull is built from a list of measured and predicted phases of these elements, in the same method. Most of those were relaxed by a learned potential and then loosely by DFT, which in a few left the potential's cell as it was.", "In our tests the cohesive energies of 22 transition metals missed by 0.4 eV per atom on average, and a compound carries its elements' errors in proportion.", "A label such as Se1 counts that element's sites, in the structure's order.", "The formation energy is relative to fcc Cu, fcc Al, grey Sn and trigonal Se.", "r²SCAN puts Cu's and Ag's filled d levels too high, so such a compound's gap is typically 0.6 to 1.1 eV too narrow, and can close."], "caution": "Some of these results are doubtful; see the notes after them.", "structure": {"cell": {"a": 7.561, "b": 7.682, "c": 10.759}, "sites": [["Cu", "4e", 0, 0.25, 0.6335], ["Al", "4c", 0.25, 0.25, 0.25], ["Sn", "4a", 0, 0, 0], ["Se", "8h", 0, 0.0202, 0.2498], ["Se", "8i", 0.2485, 0.25, 0.4907]], "relaxed_in": "r²SCAN", "before_relaxation": {"source": "a calculated one from the Alexandria database", "space_group": "Imma", "cell": {"a": 7.636, "b": 7.755, "c": 10.869}, "sites": [["Cu", "4e", 0, 0.25, 0.6331], ["Al", "4c", 0.25, 0.25, 0.25], ["Sn", "4a", 0, 0, 0], ["Se", "8h", 0, 0.021, 0.2505], ["Se", "8i", 0.2479, 0.25, 0.4898]]}}, "values": {"formation_energy_eV_per_atom": -0.596, "energy_above_hull_meV_per_atom": 17, "cohesive_energy_eV_per_atom": 3.58, "band_gap_eV": 0.31, "gap_is_direct": false, "least_direct_gap_eV": 0.41, "density_g_per_cm3": 5.58, "volume_Å3_per_atom": 22.32, "magnetic_order": "none", "formation_energy_with_spin_orbit_eV_per_atom": -0.593, "band_gap_with_spin_orbit_eV": 0.3, "least_direct_gap_with_spin_orbit_eV": 0.34, "dimensions_of_bonding": 3, "is_polar": false, "nearest_neighbours_Å": {"Cu–Se": 2.43, "Al–Se": 2.59, "Sn–Se": 2.69}, "neighbours": {"Cu": "4 Se at 2.43 Å [CuSe₄ tetrahedron, angles 101 to 118°]", "Al": "6 Se at 2.59 Å [AlSe₆ octahedron, angles 86 to 94°]", "Sn": "6 Se (2 at 2.69 and 4 at 2.70 Å) [SnSe₆ octahedron, angles 86 to 94°]", "Se1": "1 Cu at 2.43 Å, 2 Al at 2.59 Å and 1 Sn at 2.69 Å", "Se2": "1 Cu at 2.43 Å, 1 Al at 2.59 Å and 2 Sn at 2.70 Å"}, "shortest_distances_of_other_pairs_Å": {"Al–Al": 3.78, "Al–Sn": 3.81, "Sn–Sn": 3.84}, "lowest_mixture_of_other_formulas": [{"formula": "CuAlSe2", "space_group": "I-42d", "share_of_atoms": 0.571, "formation_energy_eV_per_atom": -0.753, "structure_is_from": "the Materials Project"}, {"formula": "SnSe2", "space_group": "P-3m1", "share_of_atoms": 0.429, "formation_energy_eV_per_atom": -0.426, "structure_is_from": "the Materials Project"}], "energy_above_that_mixture_meV_per_atom": 17}, "measured": ["Measured on CuAlSnSe4 (tetragonal): band gap 1.9 eV."], "notes_on_the_results": {"notes": ["With a gap as narrow as this crystal's, r²SCAN can put the wrong valley lowest, as it does in Ge.", "Through its 4 Se, Cu shares corners with 6 Al and 6 Sn. Through its 6 Se, Al shares edges with 2 Al and 4 Sn, and corners with 6 Cu. Through its 6 Se, Sn shares edges with 4 Al and 2 Sn, and corners with 6 Cu.", "Another structure of this formula, one from the Materials Project in space group I-4, lies 12 meV per atom below the crystal. That structure has a formation energy of −0.609 eV per atom and 25.2 Å³ per atom, and is listed with 7 atoms in its primitive cell. On its own mesh of k-points, that structure's gap is 1.0 eV in r²SCAN (a full calculation, which looks between those k-points, may find it up to 1 eV narrower, or closed).", "No moments survive from a start with parallel spins.", "The band gap is indirect, from a point near k = (0.24, 0.19, 0.42) to Γ. The least direct gap lies at Γ. Here k is in the reciprocal axes of the conventional cell."]}, "run_times": {"relaxation_and_ground_state": ["The learned potential PET-MAD, first guess at the structure, which DFT may not use (14 atoms): 14 s on 4 vCPUs (AMD EPYC).", "r²SCAN single point, 6 runs (14 atoms): from 13 s (48 k-points) to 35 s (128 k-points) on 4 vCPUs (Intel Xeon), summing to 2.7 min.", "r²SCAN relaxation (14 atoms, 4×4×4 k-mesh, 5 steps): 6 s on 16 vCPUs (AMD EPYC).", "r²SCAN single point with band energies (14 atoms, 4×4×4 k-mesh, bands at 93 k-points): 17 s on 16 vCPUs (Intel Xeon).", "r²SCAN single point with band energies, 2 runs (14 atoms, 4×4×4 k-mesh): 28 s (bands at 30 k-points) and 31 s (bands at 37 k-points) on 4 vCPUs (Intel Xeon).", "r²SCAN+SOC single point with band energies (14 atoms, 48 k-points, bands at 12 k-points): 32 s on 16 vCPUs (Intel Xeon).", "Together these used 30 vCPU-minutes."]}}